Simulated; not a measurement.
{"formula": "NbIr", "space_group": "P2_1/m", "property": "orbital make-up of the electronic states", "method": {"name": "r²SCAN, with Löwdin's projections of the states", "program": "our DFT code", "known_error": "In our tests on 61 crystals, our DFT code and VASP agreed within 0.05 eV on a centre and 1 point on a share nine times in ten, but another choice of orbitals often changes a share by 10 to 60% of itself, and typically moves a centre by 0.1 eV, or by 0.3 for an early metal's d and 0.7 for a metal's p."}, "notes": ["Our DFT code projects the states on free atoms' orbitals, made orthogonal by Löwdin's method, and our own script averages over energy, so counts and shares are approximate.", "A shell's centre is the mean energy of the middle 80% of its filled states, over all its element's atoms, and its marks are the means around their 10% and 90% points. Its count includes its share of the bonds, so a formally empty shell has one too.", "Energies are from the Fermi level, and states are counted down to −12 eV, or −17 for Nb 4d. A shell may have gaps between its marks, so its centre is a mean and needn't be a level. Weight in a distant band can pull a mark far out, and the centre too.", "Densities of states are of both spins, and are converged to about 5%, except beside narrow peaks and in dips. Those at the Fermi level are averaged over about 0.1 eV, so beside a steep edge they take in its tail.", "The rest of the states lies in shells that aren't named, such as most elements' outer s, or in no orbital, as between the atoms. Most metals' empty p shells aren't projected on, so their neighbours' counts and shares take in part of that weight.", "These states are calculated without spin–orbit coupling, which would split Ir 5d."], "values": {"filled_shells": {"Nb 4d": {"electrons_per_atom": 4.2, "centre_eV": -2.9, "lower_mark_eV": -5.6, "upper_mark_eV": -0.5}, "Ir 5d": {"electrons_per_atom": 7.9, "centre_eV": -3.38, "lower_mark_eV": -5.3, "upper_mark_eV": -1.3}}, "states_at_the_fermi_level_per_eV_per_atom": 0.6, "mean_states_per_eV_per_atom_in_ranges_from_the_fermi_level": {"−1.5 to 0 eV": 0.82, "−0.3 to 0 eV": 0.7, "0 to 0.3 eV": 0.59, "0 to 1.5 eV": 0.71}, "shares_at_the_fermi_level_percent": {"Nb 4d": 56, "Ir 5d": 29, "the rest": 15}, "states_at_the_fermi_level_per_eV_per_atom_of_its_element": {"Nb 4d": 0.68, "Ir 5d": 0.36}}, "structure": {"cell": {"a": 2.84, "b": 4.621, "c": 4.928, "beta": 96.28}, "sites": [["Nb", "2e", 0.0892, 0.25, 0.3117], ["Ir", "2e", 0.4769, 0.25, 0.8199]], "relaxed_in": "r²SCAN", "starting_structure": "a calculated one from the Alexandria database"}, "ground_state": {"method": "r²SCAN", "program": "our DFT code", "energy_above_hull_meV_per_atom": 0, "magnetic_order": "none"}, "notes_on_the_results": {"notes": ["Within 1.5 eV of the Fermi level the density of states, per eV and atom and averaged over about 0.1 eV, is highest (0.98) at −0.55 eV. Within 1.5 eV of the Fermi level it is lowest (0.56) at +0.35 eV."]}, "run_times": {"this_property": ["Our DFT code, r²SCAN single point with density of states (4 atoms, 728 k-points, 4,508-point k-mesh for the density of states): 14 s on 16 vCPUs (AMD EPYC)."]}}